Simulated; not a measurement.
{"formula": "C26H36NiO4P2", "space_group": "P-1", "property": "relaxed structure and formation energy", "method": {"name": "r²SCAN+rVV10", "program": "dft", "known_error": "On molecular and organic crystals with hydrogen in our tests, none with a Hubbard U, it put 14 formation energies 0.1 eV per atom below their measured enthalpies, and made volumes 5% too small, on average. Its competing phases and elements may have used any of our builds. Put on one zero, their energies agreed within 0.13 meV per atom in nine of ten, but about one magnetic run in fifty ended in another state."}, "notes": ["The hull is built from a list of measured and predicted phases of these elements, in the same method. Most of those were relaxed by a learned potential and then loosely by DFT, which in a few left the potential's cell as it was.", "In our tests the cohesive energies of 22 transition metals missed by 0.4 eV per atom on average, and a compound carries its elements' errors in proportion.", "The formation energy leaves out zero-point energy, which matters with so much hydrogen.", "The cohesive energy is relative to free atoms, and not to free molecules.", "An organic compound can lie far above the hull and still keep, since its bonds change only over high barriers.", "The groups are judged by their atoms' distances, and leave out bonds to metals.", "A label such as H1 counts that element's sites, in the structure's order.", "Our list of phases has no other structure of this formula, so none was compared.", "Without a U, the gap in r²SCAN+rVV10 of a compound with moments on an open d shell can be several times too narrow.", "r²SCAN+rVV10 can choose the wrong magnetic order, or give one to a crystal that really has none."], "caution": "Some of these results are doubtful; see the notes after them.", "structure": {"cell": {"a": 8.236, "b": 8.718, "c": 9.992, "alpha": 65.94, "beta": 80.19, "gamma": 76}, "sites": [["Ni", "1a", 0, 0, 0], ["H", "2i", 0.0235, 0.7871, 0.7481], ["H", "2i", 0.0606, 0.3332, 0.0768], ["H", "2i", 0.1199, 0.8626, 0.4704], ["H", "2i", 0.1239, 0.5709, 0.8419], ["H", "2i", 0.1535, 0.3539, 0.562], ["H", "2i", 0.1382, 0.5484, 0.1814], ["H", "2i", 0.0616, 0.6574, 0.5499], ["H", "2i", 0.2492, 0.6915, 0.4319], ["H", "2i", 0.2176, 0.1254, 0.4229], ["H", "2i", 0.2743, 0.0621, 0.1948], ["H", "2i", 0.3287, 0.6191, 0.1569], ["H", "2i", 0.314, 0.475, 0.0765], ["H", "2i", 0.365, 0.422, 0.642], ["H", "2i", 0.3107, 0.716, 0.6634], ["H", "2i", 0.37, 0.3681, 0.834], ["H", "2i", 0.4271, 0.2325, 0.4927], ["H", "2i", 0.4749, 0.22, 0.7552], ["H", "2i", 0.4607, 0.8925, 0.9585], ["C", "2i", 0.0283, 0.7986, 0.3161], ["C", "2i", 0.0564, 0.6889, 0.8551], ["C", "2i", 0.1143, 0.2696, 0.671], ["C", "2i", 0.118, 0.7477, 0.4519], ["C", "2i", 0.2097, 0.2391, 0.7868], ["C", "2i", 0.2463, 0.5841, 0.1038], ["C", "2i", 0.3327, 0.1474, 0.3528], ["C", "2i", 0.363, 0.3194, 0.7508], ["C", "2i", 0.3677, 0.7984, 0.8234], ["C", "2i", 0.3642, 0.1119, 0.2258], ["C", "2i", 0.4011, 0.7639, 0.6955], ["C", "2i", 0.4501, 0.209, 0.392], ["C", "2i", 0.4865, 0.8616, 0.8612], ["P", "2i", 0.1746, 0.7702, 0.9412], ["O", "2i", 0.0924, 0.9005, 0.1993], ["O", "2i", 0.1802, 0.148, 0.9208]], "relaxed_in": "r²SCAN+rVV10", "before_relaxation": {"source": "a measured one from the Crystallography Open Database", "space_group": "P-1", "cell": {"a": 8.431, "b": 8.955, "c": 10.168, "alpha": 65.47, "beta": 79.66, "gamma": 75.75}, "sites": [["Ni", "1a", 0, 0, 0], ["H", "2i", 0.0257, 0.7856, 0.7631], ["H", "2i", 0.0307, 0.346, 0.082], ["H", "2i", 0.0436, 0.7837, 0.5194], ["H", "2i", 0.1364, 0.603, 0.8301], ["H", "2i", 0.1432, 0.3374, 0.5771], ["H", "2i", 0.1487, 0.5426, 0.161], ["H", "2i", 0.159, 0.6309, 0.485], ["H", "2i", 0.2123, 0.8094, 0.4192], ["H", "2i", 0.2318, 0.1256, 0.395], ["H", "2i", 0.2937, 0.0732, 0.1828], ["H", "2i", 0.307, 0.6142, 0.1557], ["H", "2i", 0.3146, 0.4993, 0.0682], ["H", "2i", 0.3183, 0.4381, 0.7035], ["H", "2i", 0.3316, 0.7306, 0.6702], ["H", "2i", 0.4056, 0.2846, 0.8357], ["H", "2i", 0.4197, 0.222, 0.4693], ["H", "2i", 0.4294, 0.2778, 0.6784], ["H", "2i", 0.4559, 0.8842, 0.9546], ["C", "2i", 0.0296, 0.8025, 0.3125], ["C", "2i", 0.064, 0.6946, 0.8529], ["C", "2i", 0.1093, 0.2655, 0.6719], ["C", "2i", 0.119, 0.7522, 0.4458], ["C", "2i", 0.2024, 0.2361, 0.7852], ["C", "2i", 0.2446, 0.5853, 0.0999], ["C", "2i", 0.3333, 0.1438, 0.3387], ["C", "2i", 0.3522, 0.3162, 0.7474], ["C", "2i", 0.3683, 0.801, 0.8272], ["C", "2i", 0.37, 0.1125, 0.2128], ["C", "2i", 0.4072, 0.7707, 0.7004], ["C", "2i", 0.4447, 0.2015, 0.3827], ["C", "2i", 0.4813, 0.8612, 0.8691], ["P", "2i", 0.1765, 0.7714, 0.9414], ["O", "2i", 0.0902, 0.9041, 0.1967], ["O", "2i", 0.1742, 0.1468, 0.9176]]}}, "values": {"formation_energy_eV_per_atom": -0.201, "energy_above_hull_meV_per_atom": 160, "cohesive_energy_eV_per_atom": 4.66, "band_gap_eV": 2.1, "gap_is_direct": false, "least_direct_gap_eV": 2.15, "density_g_per_cm3": 1.4, "volume_Å3_per_atom": 9.18, "magnetic_order": "ferromagnetic", "kind_of_order_is_decided_in_this_method": false, "net_moment_μB_per_formula_unit": 2.0, "covalent_groups_of_non_metals_per_formula_unit": {"C8H11P": 2, "C5H7O2": 2}, "dimensions_of_bonding": 0, "is_polar": false, "nearest_neighbours_Å": {"H–C": 1.08, "C–O": 1.26, "C–C": 1.39, "C–P": 1.81, "Ni–O": 2.02}, "neighbours": {"Ni": "4 O (2 at 2.02 and 2 at 2.05 Å) and 2 P at 2.39 Å [NiO₄P₂ octahedron, angles 87 to 93°]", "H1, H2, H3, H4, H5, H6, H7, H8, H9, H10, H11, H12, H13, H14, H15, H16, H17 and H18": "1 C at 1.08 to 1.10 Å", "C1 and C5": "1 O at 1.26 to 1.27 Å and 2 C at 1.40 to 1.51 Å", "C2 and C6": "3 H at 1.09 Å and 1 P at 1.82 to 1.83 Å", "C3, C7, C10, C11, C12 and C13": "1 H at 1.08 to 1.09 Å and 2 C at 1.39 to 1.41 Å (C–C–C 120 to 126°)", "C4 and C8": "3 H at 1.09 to 1.10 Å and 1 C at 1.51 Å", "C9": "2 C at 1.40 Å (119° apart) and 1 P at 1.81 Å", "P": "3 C (1 at 1.81, 1 at 1.82 and 1 at 1.83 Å) and 1 Ni at 2.39 Å", "O1 and O2": "1 C at 1.26 to 1.27 Å and 1 Ni at 2.02 to 2.05 Å (C–O–Ni 125°)"}, "lowest_mixture_of_other_formulas": [{"formula": "CH4", "space_group": "I-43m", "share_of_atoms": 0.652, "formation_energy_eV_per_atom": -0.258, "structure_is_from": "the Materials Project"}, {"formula": "C", "share_of_atoms": 0.246}, {"formula": "NiP2O6", "space_group": "C2/c", "share_of_atoms": 0.087, "formation_energy_eV_per_atom": -2.144, "structure_is_from": "the Materials Project"}, {"formula": "NiP2", "space_group": "Pnnm", "share_of_atoms": 0.015, "formation_energy_eV_per_atom": -0.453, "structure_is_by_analogy": true}], "energy_above_that_mixture_meV_per_atom": 160}, "measured": ["The calculation began from the structure of COD 4066255 (Ananikov et al., Organometallics, 2010, doi:10.1021/om1003732)."], "notes_on_the_results": {"notes": ["DFT reaches this structure both by itself and after a learned potential has taken the relaxation's first steps. No distortion of lower symmetry was looked for, except any that an order of spins or orbitals brings, so the crystal may be unstable against one.", "Another state ties with parallel spins, which are shown by convention.", "Its volume ends 6% smaller than in the measured structure from which it began. The calculation leaves out thermal and zero-point expansion.", "The strongest bonds, judged by their lengths, form separate NiH₃₆C₂₆P₂O₄ groups, and the shortest contact between those is H–O at 2.28 Å. Between atoms other than H it is C–O at 3.33 Å.", "The formation energy is relative to ferromagnetic fcc Ni, H₂ molecules, graphite, black P (measured enthalpies usually start from red P or else from white P, which lies higher) and O₂ molecules.", "The magnetic order is undecided, since the lowest states are too close to rank with confidence. The spins lie 8.2 Å or more apart and hardly couple, so they would be paramagnetic at all but the lowest temperatures.", "The gap depends on the order: in r²SCAN+rVV10 and on the same k-points, another state, with opposed spins and no net moment, has a gap that is 0.06 eV wider.", "The band gap runs from the top of the valence bands at the zone-boundary point k = (0.5, 0, 0.5) in the majority spin to the bottom of the conduction bands at the zone-boundary point k = (0.5, 0.5, 0) in the other. The least direct gap within one spin lies at the zone-boundary point k = (0, 0.5, 0.5). Here k is in the reciprocal axes of the conventional cell."]}, "run_times": {"relaxation_and_ground_state": ["The learned potential PET-OMat, first guess at the structure, which DFT may not use (69 atoms): 26 s on 4 vCPUs (Intel Xeon).", "r²SCAN+rVV10 single point, 19 runs: from 6 s (69 atoms, 12 k-points, spin-polarised, light settings) to 52 s (69 atoms, 80 k-points, spin-polarised) on 16 vCPUs, summing to 4.9 min.", "r²SCAN+rVV10 relaxation, 6 runs (spin-polarised): from 19 s (69 atoms, 18 k-points, 2 steps) to 2.5 min (69 atoms, 12 k-points, 14 steps) on 16 vCPUs, summing to 6.8 min.", "r²SCAN+rVV10 single point with band energies, 3 runs (69 atoms, 80 k-points, spin-polarised): from 96 s (bands at 98 k-points) to 2.4 min (bands at 69 k-points) on 16 vCPUs, summing to 5.7 min.", "Together these used 4.7 vCPU-hours."]}}